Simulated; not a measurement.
{"formula": "ZrTeS4", "space_group": "P2/m", "property": "effective masses", "method": {"name": "r²SCAN+rVV10 without spin–orbit coupling or phonons, as the bare bands' conductivity masses, averaged over each edge's carriers at 300 K", "program": "The DFT code and BoltzTraP2 26.3.1", "known_error": "In our tests against HSE06 with spin–orbit coupling, r²SCAN's mean masses were 8% off for the electrons of 12 semiconductors and 13% off for the holes of nine, which were mostly too light."}, "notes": ["The layers lie in the ab plane.", "A carrier's mass is the harmonic mean over directions.", "The distance to the next band is the least at one k-point, among the states within 0.1 eV of the edge.", "Spin–orbit coupling on its heavy atoms can change the masses markedly.", "Coordinates of k are in the reciprocal axes of the conventional cell.", "The remaining notes are on the crystal's structure and ground state.", "Without spin–orbit coupling, a narrow gap in r²SCAN+rVV10 of a compound of Sb, Te, Hg or Tl can be too wide as well as too narrow."], "values": {"electron_mass_mₑ": 0.56, "electron_masses_by_direction_mₑ": {"along b": 0.26, "at 15° from [10−1]": 0.89, "at 22° from [101]": 2.4}, "electron_mass_within_layers_mₑ": 0.42, "electron_density_of_states_mass_mₑ": 1.7, "effective_density_of_conduction_states_at_300_K_per_cm3": 5.4e+19, "conduction_bottom_at": "zone-boundary point k = (0.5, 0, 0)", "distance_to_the_next_conduction_band_eV": 0.09, "hole_mass_mₑ": 0.26, "hole_masses_by_direction_mₑ": {"at 6° from the normal to the bc plane": 0.1, "along b": 0.83, "at 6° from c": 1.2}, "hole_mass_within_layers_mₑ": 0.19, "hole_density_of_states_mass_mₑ": 0.46, "effective_density_of_valence_states_at_300_K_per_cm3": 7.9e+18, "valence_top_at": "zone-boundary point k = (0, 0.5, 0.5)", "distance_to_the_next_valence_band_eV": 0.65}, "structure": {"cell": {"a": 6.568, "b": 3.726, "c": 5.851, "beta": 90.52}, "sites": [["Zr", "1a", 0, 0, 0], ["Te", "1e", 0.5, 0.5, 0], ["S", "2m", 0.3241, 0, 0.2517], ["S", "2n", 0.161, 0.5, 0.7549]], "relaxed_in": "r²SCAN+rVV10", "starting_structure": "a calculated one from the Alexandria database"}, "ground_state": {"method": "r²SCAN+rVV10", "program": "dft", "energy_above_hull_meV_per_atom": 104, "magnetic_order": "none"}, "run_times": {"this_property": ["r²SCAN+rVV10 single point with band energies, 2 runs (6 atoms, 60 k-points): 5 s (bands at 1 k-point) and 10 s (bands at 105 k-points) on 4 vCPUs (AMD EPYC).", "r²SCAN+rVV10 single point with band energies, 4 runs (6 atoms, 60 k-points): from 5 s (bands at 254 k-points) to 11 s (bands at 320 k-points) on 16 vCPUs (AMD EPYC), summing to 29 s.", "BoltzTraP2, band interpolation and Boltzmann transport (6 atoms, 3 bands, 598 irreducible k-points): 5 s on 4 vCPUs (AMD EPYC).", "Together these used 9.1 vCPU-minutes."]}}